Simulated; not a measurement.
{"formula": "MgInAlTe4", "space_group": "I-4", "property": "point defect", "of": {"defect": "In on Al's site"}, "method": {"name": "r²SCAN+rVV10 supercell at one k-point, searched from several starting structures in PBEsol, corrected for its size, and set against HSE06's band edges", "program": "VASP 6.6.1, with our DFT code for the band edges and the permittivity, and pydefect 0.10.1 for the correction"}, "notes": ["Charges from +2 to −2 were calculated, in a supercell of 56 atoms whose images lie 12.4 Å apart. There, at one mean-value k-point, away from Γ, VASP relaxed 14 defect structures with PBEsol, and then, with r²SCAN+rVV10, the best at each charge that the defect held. A relaxation stops, often at its first step in the second functional, once it is predicted to gain under 4 meV more in the first or 8 meV in the second, and that gain is counted. One that runs out of steps may have up to 50 meV left. The size correction (after Kumagai and Oba) uses a static permittivity of 9.2 to 10.1 by axis.", "An electron that might trap itself beside it wasn't sought. Only the nearest neighbours are listed, so longer bonds may be left out.", "The remaining notes are on the crystal's structure and ground state.", "The gap in r²SCAN+rVV10 is typically 20 to 30% too narrow, by our tests.", "With spin–orbit coupling a gap in r²SCAN+rVV10 is usually too narrow, so it needn't be nearer the real one than the gap without."], "caution": "Some of these results are doubtful; see the notes after them.", "values": {"host_band_gap_eV": 2.18, "stable_charges": [0], "transition_levels": [], "formation_energy_with_fermi_level_at_valence_band_top_eV": {"0": 0.02}, "formation_energy_with_fermi_level_in_mid_gap_eV": 0.02, "growth_for_these_energies": {"favours_the_defect": "most", "chemical_potentials_from_elements_at_0_K_eV": {"In": -1.05, "Al": -1.35}, "in_equilibrium_with": ["solid MgIn₂Te₄ from the Materials Project"]}, "opposite_growth": {"chemical_potentials_from_elements_at_0_K_eV": {"In": -0.41, "Al": -0.68}, "in_equilibrium_with": ["solid MgAl₂Te₄ (structure by analogy)"], "adds_to_formation_energy_eV": 0.03}}, "structure": {"cell": {"a": 6.198, "c": 12.212}, "sites": [["Mg", "2a", 0, 0, 0], ["In", "2c", 0, 0.5, 0.25], ["Al", "2b", 0, 0, 0.5], ["Te", "8g", 0.2144, 0.2608, 0.6303]], "relaxed_in": "r²SCAN+rVV10", "starting_structure": "a calculated one, made by putting other elements into a structure from the Materials Project or the Crystallography Open Database and relaxing it with the learned potential PET-OMat"}, "ground_state": {"method": "r²SCAN+rVV10", "program": "our DFT code", "energy_above_hull_meV_per_atom": 0, "magnetic_order": "none"}, "notes_on_the_results": {"notes": ["Aligned by the mean electrostatic potential, HSE06's valence-band top lies 0.25 eV below r²SCAN+rVV10's, and its conduction-band bottom 0.18 eV above r²SCAN+rVV10's, whose gap is 1.75 eV with the supercell's settings. These values leave out spin–orbit coupling, which narrows the ground state's gap by 0.24 eV. Unless it is said below, a deep level stays put while those edges move, so its depth changes by that edge's shift.", "The defect is neutral at every Fermi level, with no level in the gap. No negative state was found to be stable in the gap (though the crossing (0/−2) lies only 0.06 eV inside the conduction band).", "At a charge of 0, it has 4 Te at 2.80 Å, where Al had 4 Te at 2.63 Å.", "At a charge of −2 it or the atoms near it can rearrange, but the best such structure that was found misses being stable by 0.12 eV where it comes nearest: it has 4 Te at 2.78 to 2.82 Å, where Al had 4 Te at 2.63 Å.", "These numbers aren't settled, and are only for information. With the Fermi level at the valence-band top, the formation energy came out at 4.51 eV at a charge of −2."], "on_the_method": {"known_error": "This sort of defect wasn't checked systematically, but donors' levels deeper than 0.1 eV were 0.4 eV from measured ones on average, and anion vacancies' 0.6 eV; formation energies were 0.5 eV off for Schottky and Frenkel pairs, nearly all in halides, and a like calculation of neutral oxygen vacancies was 0.8 eV off."}}, "run_times": {"this_property": ["Our DFT code, r²SCAN single point, 2 runs (7 atoms): 9 s (36 k-points) and 17 s (200 k-points) on 4 vCPUs (AMD EPYC).", "Our DFT code, r²SCAN single point with band energies, 2 runs (7 atoms, 36 k-points): 12 s (bands at 27 k-points) and 20 s (bands at 62 k-points) on 4 vCPUs (AMD EPYC).", "Our DFT code, HSE06 single point with band energies (7 atoms, 4×4×4 k-mesh, bands at 2 k-points): 43 s on 16 vCPUs (AMD EPYC).", "Our DFT code, r²SCAN single point with band energies (7 atoms, 75 k-points, bands at 4 k-points): 11 s on 4 vCPUs (Intel Xeon 6975P-C).", "Our DFT code, r²SCAN DFPT Γ-point phonons, permittivity and Born charges with their ground state (7 atoms, 75 k-points, 7×7×7 k-mesh for the density and further k-points of its own for the field's response): 2.9 min on 4 vCPUs (AMD EPYC).", "pydefect, finite-size charge corrections, 14 runs: 2 to 3 s each on 4 vCPUs (AMD EPYC), summing to 40 s.", "Its runs, timed or not, include those on the perfect crystal, and any on an element, but not those behind its hull of competing phases."]}}